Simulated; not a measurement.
{"formula": "Sr2TiIrO6", "space_group": "Fm-3m", "property": "Mössbauer parameters", "of": {"nucleus": "193Ir"}, "method": {"name": "r²SCAN", "program": "dft", "known_error": "In our tests its isomer shifts missed 7 measured ones by 0.12 mm/s on average, of a range of 2.5, but none was in an alloy."}, "notes": ["The parameters are for atoms at rest. They are calculated with harder PAW data than usual. Velocities are for the γ ray of 73 keV.", "The hyperfine field rests on the calculated magnetic order, leaves out its orbital and dipolar parts, which can be as large, and isn't given as a value. It has hardly been tested at this nucleus, and may be several times off.", "The isomer shift is against Ir metal, from the density at the nucleus by a straight line that is fitted to the measured shifts of 7 sites. So few sites make the known error itself unsure, and five of them are complex ions, which we calculated in salts of our own choice.", "The values leave out spin–orbit coupling.", "The remaining notes are on the crystal's structure and ground state.", "Without a U, r²SCAN can turn an insulating oxide or halide with moments into a metal.", "r²SCAN can give a metal moments that are too large, or that the real one lacks, and can choose the wrong order."], "caution": "The crystal's structure or ground state is in some doubt; see the notes after the results.", "structure": {"cell": {"a": 7.847}, "sites": [["Sr", "8c", 0.25, 0.25, 0.25], ["Ti", "4a", 0, 0, 0], ["Ir", "4b", 0.5, 0.5, 0.5], ["O", "24e", 0.2475, 0, 0]], "relaxed_in": "r²SCAN", "starting_structure": "a calculated one from the Alexandria database"}, "values": {"sites": {"Ir": {"isomer_shift_mm_per_s": -0.94, "quadrupole_splitting_mm_per_s": 0, "contact_hyperfine_field_T": null}}}, "ground_state": {"method": "r²SCAN", "program": "dft", "energy_above_hull_meV_per_atom": 0, "magnetic_order": "ferromagnetic"}, "notes_on_the_results": {"notes": ["At Ir the calculation gives a contact hyperfine field of −32.8 T, counted as positive along the crystal's net spin moment.", "By Löwdin's projections, Ir's d orbitals hold 6.99 electrons. These counts move charge from anions to cations, so they compare only between sites with like neighbours, and to about 0.03 electron.", "The remaining notes are on the crystal's structure and ground state.", "The Ir ions lie on a symmetry axis and, by a rough count from the net moment, may have their d level partly filled. Uniform strains that split it led to no clearly lower state, but no run started from a Jahn–Teller distortion that alternates from ion to ion. So r²SCAN could have missed a gap that needs such a distortion, or an order of the orbitals or charges.", "The moments vanish in a run with spin–orbit coupling, so the magnetic order that is given may exist only without it."]}, "run_times": {"this_property": ["r²SCAN single point with electric field gradients, 2 runs (10 atoms, spin-polarised, 800 eV cutoff): 21 s (12×12×12 k-mesh) and 35 s (15×15×15 k-mesh) on 16 vCPUs (Intel Xeon).", "r²SCAN single point (10 atoms, 1,024 k-points, spin-polarised): 35 s on 4 vCPUs (Intel Xeon).", "Together these used 17 vCPU-minutes."]}}